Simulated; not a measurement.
{"formula": "Rb2AgICl4", "space_group": "C2/c", "property": "electric field gradients and quadrupole couplings", "method": {"name": "r²SCAN+rVV10", "program": "dft", "known_error": "In our tests on 74 crystals, 83 quadrupole couplings of various elements lay typically 10% from the measured ones, and within 25% four times in five, though small ones can be far off."}, "notes": ["The gradients are for atoms at rest. Vzz is the tensor's principal value of largest size. A coupling is the size of eQVzz/h, for the isotope's tabulated quadrupole moment Q (Stone, IAEA, INDC(NDS)-0833, 2021). A site's number counts its element's sites in the structure's order.", "Spin–orbit coupling is left out, which can move the gradients at and beside I. In our tests it moved some heavy elements' by next to nothing, and Bi's in Bi₂Se₃ by over half.", "The remaining notes are on the crystal's structure and ground state.", "The gap of a halide in r²SCAN+rVV10 is typically 25 to 35% too narrow, by our tests."], "caution": "The crystal's structure or ground state is in some doubt; see the notes after the results.", "structure": {"cell": {"a": 11.193, "b": 13.957, "c": 8.912, "beta": 126.52}, "sites": [["Rb", "4a", 0, 0, 0], ["Rb", "4c", 0.25, 0.25, 0], ["Ag", "4d", 0.25, 0.25, 0.5], ["I", "4b", 0, 0.5, 0], ["Cl", "8f", 0.0639, 0.2232, 0.5459], ["Cl", "8f", 0.247, 0.0081, 0.941]], "relaxed_in": "r²SCAN+rVV10", "starting_structure": "a calculated one from the Alexandria database"}, "values": {"sites": {"Rb1": {"Vzz_1e21_V_per_m2": -4.18, "asymmetry": 0.67, "isotope": "87Rb", "quadrupole_coupling_size_MHz": 13.5, "highest_NQR_line_MHz": 7.23}, "Rb2": {"Vzz_1e21_V_per_m2": -2.96, "asymmetry": 0.64, "isotope": "87Rb", "quadrupole_coupling_size_MHz": 9.54, "highest_NQR_line_MHz": 5.09}, "Ag": {"Vzz_1e21_V_per_m2": -17.4, "asymmetry": 0.08}, "I": {"Vzz_1e21_V_per_m2": 191, "asymmetry": 0.02, "isotope": "127I", "quadrupole_coupling_size_MHz": 3174, "highest_NQR_line_MHz": 952}, "Cl1": {"Vzz_1e21_V_per_m2": 11.1, "asymmetry": 0.23, "Vzz_axis": "towards a neighbouring Ag", "isotope": "35Cl", "quadrupole_coupling_size_MHz": 22.0, "highest_NQR_line_MHz": 11.1}, "Cl2": {"Vzz_1e21_V_per_m2": 20.0, "asymmetry": 0.12, "Vzz_axis": "towards a neighbouring I", "isotope": "35Cl", "quadrupole_coupling_size_MHz": 39.5, "highest_NQR_line_MHz": 19.8}}}, "ground_state": {"method": "r²SCAN+rVV10", "program": "dft", "energy_above_hull_meV_per_atom": 125, "magnetic_order": "none"}, "notes_on_the_results": {"notes": ["By Löwdin's projections, Cl1's p orbital along the axis of Vzz holds 1.79 electrons, and the two across it 1.96 each on average; Cl2's p orbital along the axis of Vzz holds 1.60 electrons, and the two across it 1.97 each on average. These counts move charge from anions to cations, so they compare only between sites with like neighbours, and to about 0.03 electron. In our tests such counts followed large changes of a gradient, but not always those of about 10%.", "The remaining notes are on the crystal's structure and ground state.", "The crystal's relaxation moved far from the starting structure."]}, "run_times": {"this_property": ["r²SCAN+rVV10 single point with electric field gradients (16 atoms, 72 k-points): 20 s on 16 vCPUs (Intel Xeon).", "r²SCAN+rVV10 single point (16 atoms, 72 k-points): 22 s on 16 vCPUs (Intel Xeon).", "Together these used 11 vCPU-minutes."]}}